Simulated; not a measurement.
{"material": "amorphous SiO₂/largely crystalline HfO₂ with an oxide layer of 75% Zr and 25% P", "family": "dipole layers between amorphous silica and largely crystalline hafnia", "design": {"dopant": "P", "codopant": "Zr", "share": 75}, "added_cations_1e14_per_cm2": {"P": 1.81, "Zr": 5.44}, "method": "Learned potentials made this structure. NEP89 quenched the two films, and PET-MAD relaxed them, and then, with every mass set to 25 u, melted the middle of the stack at 5000 K, held it at 3200 K for 4.5 ps, cooled it to 1400 K in 9 ps and then to 100 K, and relaxed it. r²SCAN at 500 eV (PAW, Γ point, dipole correction) then relaxed it for up to 12 steps, towards 0.12 eV/Å. Atoms tagged 0 stayed where the potentials put them, and those tagged 2 moved as one body. The undoped stacks' and crystalline oxides' values were calculated beforehand in the DFT code, with the same PAW files. A threshold shift is the vacuum step of a blank, which is the same stack with a layer of HfO₂, less this stack's. In trials with P alone, no chain of bonds joined the silica to the hafnia in 3 of 16 cells. The shift of such a cell is that of two separate faces with the oxide between them, and not of a bonded gate stack.", "check_against_measurements": "This method missed its check: for six elements, differences between mean shifts were 0.32 V off, where 0.25 was allowed and predicting no change gives 0.44. That supports a large change's direction, and not its size. The other quantities are unchecked. No measured shift was compared for P. No measured shift was compared for Zr.", "limits": "There is no silicon channel, gate metal or fixed charge, and the layer was put at the interface by hand. The potentials have no explicit long-range electrostatics. PET-MAD's energies favour large dipoles more than r²SCAN's do, so it probably exaggerates differences between layers. The slab's free faces can set its gap. The melt's height is fixed by an assumed volume for each oxide, which the added thickness mostly repeats.", "note": "This is one small glass. Its step scatters from glass to glass by 0.6 to 1.2 V, depending on the layer, so only the mean of many is a prediction. A state's shares are as the DFT code divides it among the atoms, and another division would give other shares.", "zero_of_the_shifts": "The blank only adds HfO₂ to HfO₂, which should shift nothing, yet its vacuum step lies 0.26 ± 0.05 V from that of the stack with no layer, for an unknown cause. So the zero of these shifts is unsure by about that much, and those from the blank were mostly more negative than the measured ones. This layer's mean shift is negative from the blank and positive from the stack with no layer, so the calculation doesn't show which way it moves a threshold.", "threshold_shift_of_all_cells_V": {"mean": -0.114, "standard_error": 0.075, "cells": 125, "mean_from_the_stack_with_no_layer": 0.138}, "r2SCAN": {"vacuum_step_hafnia_less_silica_eV": -1.859, "slab_gap_eV": 3.964, "highest_filled_state_shares": {"O": 0.94, "Si": 0.04, "Hf": 0.01, "Zr": 0.01, "P": 0.0}, "lowest_empty_state_shares": {"O": 0.4, "Si": 0.0, "Hf": 0.6, "Zr": 0.0, "P": 0.0}, "threshold_shift_V": 0.237, "largest_force_left_eV_per_angstrom": 0.1, "dopants": {"P": {"effective_coordination_number": 3.94, "oxygen_bond_angstrom": 1.538, "share_of_its_oxygens_on_Si": 0.12, "share_of_its_oxygens_on_Hf": 0.38}, "Zr": {"effective_coordination_number": 4.99, "oxygen_bond_angstrom": 2.077, "share_of_its_oxygens_on_Si": 0.31, "share_of_its_oxygens_on_Hf": 0.46}}, "Si_O_Si_bridges": 43, "oxygens_on_one_Si": 9, "O_O_bonds": 0}, "structure_from_the_learned_potentials": {"cell_angstrom": [10.5, 10.5, 29.0], "elements": "O Si O Si O O O Si Si Si Si O O O O O O O Si O O O O O O O O Si Si O O O Si Si Si Si O O O O O Si O Si Si O O Si O O O Si Si Si O O Si O O O O O O O O O O Si Si O O Si O O O O Hf O Hf O Hf O O O O O O O Hf O O O O Hf O Hf Hf Hf Hf Hf O O O O O O O O Hf Hf O O O O O O O O Hf Hf O O Hf O Hf O O Hf O Hf O Hf O O Hf O Hf O Hf Hf O Hf O O O O O O Zr O O Zr O O O Zr Zr O O O Zr P Zr O O O O O P", "tags": "1110001101110111100011001101110100101100111100011110000000010000010000011221121111111212211212212211222212111121112221121222222221121121221211221111111111111111111111111", "positions_angstrom": [[6.066, 5.553, 13.58], [3.588, 2.595, 11.686], [6.427, 1.93, 10.041], [8.991, 2.382, 6.126], [5.299, 9.043, 7.026], [9.316, 6.219, 5.04], [2.315, 2.201, 12.606], [9.271, 1.823, 11.205], [4.609, 7.704, 7.608], [2.341, 5.113, 11.03], [6.436, 1.499, 11.654], [1.784, 10.261, 10.075], [9.418, 9.768, 7.388], [10.204, 0.518, 11.504], [8.412, 5.202, 9.983], [9.369, 5.64, 13.025], [4.385, 5.26, 9.249], [3.86, 3.095, 7.914], [1.38, 1.75, 6.485], [6.755, 5.609, 5.033], [3.55, 4.214, 11.63], [4.665, 7.807, 9.206], [10.026, 8.776, 5.039], [5.055, 3.831, 5.774], [5.066, 2.197, 12.213], [8.88, 1.466, 9.656], [8.08, 2.36, 7.48], [4.436, 6.587, 10.234], [10.278, 4.427, 12.535], [5.432, 8.062, 13.893], [10.437, 7.407, 7.238], [7.929, 2.004, 12.112], [5.292, 5.45, 5.706], [2.692, 6.386, 6.057], [2.637, 0.85, 9.221], [8.342, 5.941, 8.666], [5.546, 6.757, 11.392], [1.091, 5.209, 11.985], [0.071, 2.704, 6.399], [8.96, 0.892, 5.422], [1.965, 4.445, 9.571], [0.44, 9.714, 10.832], [7.625, 7.736, 12.857], [1.673, 2.734, 13.996], [9.948, 10.167, 5.89], [8.339, 5.241, 7.225], [8.464, 3.611, 5.207], [7.496, 1.558, 8.823], [2.678, 3.851, 14.595], [0.521, 8.609, 12.005], [6.433, 0.013, 12.324], [4.161, 2.634, 6.392], [5.199, 0.071, 7.54], [8.218, 5.172, 5.606], [0.951, 0.298, 5.887], [2.693, 2.35, 5.72], [10.4, 7.28, 5.607], [2.547, 5.174, 7.15], [3.906, 0.121, 8.519], [10.17, 8.855, 9.65], [8.208, 7.57, 8.507], [5.4, 6.366, 7.073], [3.919, 6.022, 5.023], [6.625, 0.3, 8.248], [1.715, 1.569, 8.049], [3.249, 1.923, 10.259], [4.995, 1.237, 6.414], [9.597, 8.398, 8.238], [3.162, 4.442, 8.478], [3.12, 7.67, 6.951], [1.366, 6.71, 5.206], [6.187, 7.02, 12.85], [7.685, 7.646, 18.898], [1.846, 9.643, 23.972], [1.846, 6.145, 23.977], [0.239, 9.596, 20.317], [4.083, 4.331, 19.819], [1.844, 2.643, 23.973], [6.841, 9.603, 18.268], [0.099, 8.076, 18.147], [4.225, 0.797, 19.825], [2.615, 7.7, 18.66], [2.976, 2.485, 19.934], [5.025, 6.156, 20.237], [5.391, 2.698, 20.337], [4.251, 4.396, 21.963], [0.284, 7.421, 14.966], [9.5, 4.401, 21.962], [2.996, 7.894, 23.548], [5.545, 9.572, 20.175], [6.708, 9.114, 16.225], [9.504, 7.893, 21.964], [1.538, 1.396, 14.856], [2.993, 0.894, 23.546], [6.771, 0.896, 22.16], [1.306, 7.254, 16.586], [0.41, 9.643, 22.443], [5.661, 6.145, 22.448], [4.194, 7.996, 19.802], [9.47, 7.974, 19.77], [9.497, 0.9, 21.96], [1.526, 4.396, 22.158], [9.537, 9.647, 23.911], [9.535, 2.648, 23.913], [5.299, 4.382, 18.168], [9.538, 6.145, 23.919], [8.259, 2.402, 19.8], [1.784, 9.319, 16.606], [1.659, 9.521, 18.736], [9.404, 4.305, 19.834], [6.775, 4.396, 22.157], [2.6, 4.65, 18.539], [0.629, 0.903, 18.444], [5.191, 4.144, 15.437], [4.247, 0.895, 21.963], [7.098, 6.145, 23.976], [4.288, 9.646, 23.921], [4.256, 9.998, 15.42], [6.642, 2.832, 18.723], [8.242, 0.896, 23.545], [2.989, 9.673, 20.301], [4.288, 6.143, 23.916], [8.247, 7.894, 23.547], [1.53, 7.894, 22.157], [2.993, 4.393, 23.547], [7.094, 2.647, 23.974], [6.778, 7.894, 22.159], [5.657, 2.646, 22.447], [7.096, 9.644, 23.974], [9.557, 0.882, 19.74], [3.221, 0.314, 18.14], [5.658, 9.644, 22.448], [0.238, 2.711, 20.352], [7.492, 4.734, 19.398], [0.408, 2.646, 22.444], [10.265, 3.748, 18.096], [8.245, 4.396, 23.546], [1.522, 0.894, 22.156], [1.544, 2.781, 18.551], [0.41, 6.146, 22.447], [2.741, 2.581, 16.941], [6.838, 6.085, 18.024], [4.252, 7.901, 21.966], [4.284, 2.645, 23.915], [6.24, 6.273, 16.001], [0.229, 3.565, 13.898], [8.613, 5.664, 17.228], [8.303, 9.826, 19.712], [4.874, 8.166, 15.886], [10.243, 6.119, 20.246], [8.414, 0.538, 17.495], [2.745, 0.506, 16.126], [1.035, 5.206, 16.344], [10.019, 3.24, 11.444], [5.846, 0.933, 18.455], [3.233, 4.535, 16.314], [9.777, 7.708, 13.286], [9.583, 2.245, 15.958], [2.948, 6.614, 10.881], [3.303, 6.712, 16.1], [7.147, 9.691, 14.049], [6.354, 5.024, 15.014], [9.651, 4.361, 16.147], [7.451, 2.757, 16.922], [9.016, 9.41, 14.046], [7.754, 4.474, 15.031], [5.326, 7.971, 18.025], [7.507, 0.985, 15.142], [8.262, 1.565, 16.314]]}, "structure_after_r2SCAN": {"cell_angstrom": [10.5, 10.5, 29.0], "elements": "O Si O Si O O O Si Si Si Si O O O O O O O Si O O O O O O O O Si Si O O O Si Si Si Si O O O O O Si O Si Si O O Si O O O Si Si Si O O Si O O O O O O O O O O Si Si O O Si O O O O Hf O Hf O Hf O O O O O O O Hf O O O O Hf O Hf Hf Hf Hf Hf O O O O O O O O Hf Hf O O O O O O O O Hf Hf O O Hf O Hf O O Hf O Hf O Hf O O Hf O Hf O Hf Hf O Hf O O O O O O Zr O O Zr O O O Zr Zr O O O Zr P Zr O O O O O P", "tags": "1110001101110111100011001101110100101100111100011110000000010000010000011221121111111212211212212211222212111121112221121222222221121121221211221111111111111111111111111", "positions_angstrom": [[6.208, 5.177, 13.351], [3.646, 2.437, 11.658], [6.492, 1.904, 10.055], [8.991, 2.382, 6.126], [5.299, 9.043, 7.026], [9.316, 6.219, 5.04], [2.331, 1.925, 12.454], [9.302, 1.676, 11.172], [4.609, 7.704, 7.608], [2.415, 4.99, 11.094], [6.498, 1.344, 11.63], [1.8, 10.246, 10.072], [9.418, 9.768, 7.388], [10.207, 0.374, 11.528], [8.463, 5.218, 9.99], [9.4, 5.342, 13.06], [4.404, 5.222, 9.212], [3.86, 3.095, 7.914], [1.38, 1.75, 6.485], [6.755, 5.609, 5.033], [3.601, 4.057, 11.686], [4.608, 7.783, 9.214], [10.026, 8.776, 5.039], [5.055, 3.831, 5.774], [5.097, 1.974, 12.207], [8.91, 1.324, 9.625], [8.08, 2.36, 7.48], [4.458, 6.517, 10.201], [10.337, 4.189, 12.504], [5.54, 7.672, 13.721], [10.437, 7.407, 7.238], [7.98, 1.873, 12.105], [5.292, 5.45, 5.706], [2.692, 6.386, 6.057], [2.635, 0.835, 9.204], [8.342, 5.941, 8.666], [5.685, 6.536, 11.224], [1.15, 5.041, 12.049], [0.071, 2.704, 6.399], [8.96, 0.892, 5.422], [2.006, 4.415, 9.609], [0.495, 9.619, 10.831], [7.745, 7.431, 12.664], [1.67, 2.323, 13.867], [9.948, 10.167, 5.89], [8.339, 5.241, 7.225], [8.464, 3.611, 5.207], [7.526, 1.527, 8.812], [2.694, 3.4, 14.495], [0.627, 8.468, 11.953], [6.547, -0.19, 12.196], [4.161, 2.634, 6.392], [5.199, 0.071, 7.54], [8.218, 5.172, 5.606], [0.951, 0.298, 5.887], [2.693, 2.35, 5.72], [10.4, 7.28, 5.607], [2.547, 5.174, 7.15], [3.906, 0.121, 8.519], [10.206, 8.803, 9.642], [8.208, 7.57, 8.507], [5.4, 6.366, 7.073], [3.919, 6.022, 5.023], [6.625, 0.3, 8.248], [1.715, 1.569, 8.049], [3.316, 1.913, 10.181], [4.995, 1.237, 6.414], [9.597, 8.398, 8.238], [3.162, 4.442, 8.478], [3.12, 7.67, 6.951], [1.366, 6.71, 5.206], [6.335, 6.669, 12.678], [7.668, 7.115, 18.702], [1.788, 9.092, 23.786], [1.789, 5.594, 23.79], [0.206, 9.059, 20.138], [4.054, 3.794, 19.632], [1.786, 2.091, 23.786], [6.831, 9.093, 18.075], [0.094, 7.534, 17.982], [4.197, 0.267, 19.632], [2.614, 7.186, 18.445], [2.946, 1.957, 19.754], [4.992, 5.616, 20.047], [5.36, 2.164, 20.148], [4.193, 3.844, 21.777], [0.441, 7.043, 14.778], [9.443, 3.85, 21.776], [2.939, 7.342, 23.362], [5.522, 9.036, 19.996], [6.704, 8.66, 16.042], [9.446, 7.342, 21.777], [1.516, 0.934, 14.637], [2.935, 0.342, 23.359], [6.714, 0.344, 21.973], [1.358, 6.751, 16.44], [0.353, 9.092, 22.257], [5.604, 5.594, 22.261], [4.184, 7.465, 19.599], [9.447, 7.434, 19.575], [9.44, 0.348, 21.774], [1.468, 3.844, 21.972], [9.479, 9.096, 23.725], [9.477, 2.096, 23.726], [5.239, 3.836, 17.944], [9.481, 5.594, 23.732], [8.226, 1.871, 19.62], [1.74, 8.84, 16.46], [1.633, 9.007, 18.57], [9.371, 3.767, 19.642], [6.718, 3.845, 21.971], [2.573, 4.128, 18.369], [0.59, 0.381, 18.265], [5.213, 3.729, 15.161], [4.189, 0.343, 21.776], [7.04, 5.593, 23.79], [4.23, 9.095, 23.734], [4.202, 9.486, 15.278], [6.617, 2.302, 18.539], [8.185, 0.344, 23.358], [2.975, 9.134, 20.11], [4.23, 5.591, 23.73], [8.189, 7.343, 23.361], [1.473, 7.343, 21.97], [2.936, 3.841, 23.36], [7.037, 2.096, 23.788], [6.72, 7.342, 21.972], [5.6, 2.095, 22.26], [7.039, 9.092, 23.787], [9.528, 0.354, 19.556], [3.164, -0.162, 17.967], [5.601, 9.092, 22.261], [0.206, 2.18, 20.165], [7.461, 4.197, 19.176], [0.35, 2.094, 22.257], [10.254, 3.242, 17.913], [8.187, 3.844, 23.36], [1.464, 0.343, 21.97], [1.524, 2.252, 18.366], [0.352, 5.595, 22.261], [2.707, 2.076, 16.753], [6.845, 5.567, 17.81], [4.195, 7.349, 21.779], [4.227, 2.093, 23.729], [6.285, 5.817, 15.786], [0.246, 3.196, 13.8], [8.61, 5.174, 17.032], [8.293, 9.295, 19.499], [4.893, 7.683, 15.688], [10.207, 5.575, 20.073], [8.383, 0.066, 17.304], [2.681, 0.009, 15.94], [1.022, 4.744, 16.186], [10.075, 3.092, 11.335], [5.812, 0.404, 18.27], [3.307, 4.045, 16.19], [9.896, 7.427, 13.166], [9.569, 1.761, 15.774], [3.038, 6.491, 10.986], [3.35, 6.2, 15.948], [7.194, 9.312, 13.876], [6.403, 4.585, 14.78], [9.668, 3.884, 15.951], [7.436, 2.296, 16.745], [9.073, 9.033, 14.02], [7.773, 3.973, 14.829], [5.319, 7.47, 17.824], [7.452, 0.569, 14.969], [8.242, 1.105, 16.139]]}, "run_times": ["melt and quench of 2 cells with the learned potential PET-MAD, 64 runs (169 atoms): 2,249 to 5,240 s each on 4 vCPUs (AMD EPYC, Intel Xeon).", "r²SCAN relaxation, 126 runs (169 atoms): 118 to 813 s each on 16 vCPUs (AMD EPYC, Intel Xeon).", "HSE06 single point, 3 runs (169 atoms): 500 to 731 s each on 16 vCPUs (AMD EPYC)."]}